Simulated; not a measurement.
{"formula": "SnGeMoO6", "space_group": "P4_2nm", "property": "electric field gradients and quadrupole couplings", "method": {"name": "r²SCAN", "program": "dft", "known_error": "In our tests on 74 crystals, none a known magnet or with a U, 83 quadrupole couplings lay typically 10% from the measured ones, but small ones can be far off, and in four salts with nearly degenerate d orbitals Fe's Mössbauer splittings were mostly 1.6 to 3 times too large."}, "notes": ["The gradients are for atoms at rest. Vzz is the tensor's principal value of largest size. A coupling is the size of eQVzz/h, for the isotope's tabulated quadrupole moment Q (Stone, IAEA, INDC(NDS)-0833, 2021). A site's number counts its element's sites in the structure's order.", "Spin–orbit coupling is left out, which can move the gradients at and beside Sn. In our tests it moved some heavy elements' by next to nothing, and Bi's in Bi₂Se₃ by over half.", "The remaining notes are on the crystal's structure and ground state.", "r²SCAN can choose the wrong magnetic order, or give one to a crystal that really has none."], "caution": "The crystal's structure or ground state is in some doubt; see the notes after the results.", "values": {"sites": {"Sn": {"Vzz_1e21_V_per_m2": 5.78, "asymmetry": 0.18}, "Ge": {"Vzz_1e21_V_per_m2": 2.44, "asymmetry": 0.43, "isotope": "73Ge", "quadrupole_coupling_size_MHz": 11.6, "highest_NQR_line_MHz": 1.9}, "Mo": {"Vzz_1e21_V_per_m2": -15.4, "asymmetry": 0.61, "isotope": "95Mo", "quadrupole_coupling_size_MHz": 8.2, "highest_NQR_line_MHz": 2.31}, "O1": {"Vzz_1e21_V_per_m2": -9.63, "asymmetry": 0.57, "Vzz_axis": "at right angles to c", "isotope": "17O", "quadrupole_coupling_size_MHz": 5.96, "highest_NQR_line_MHz": 1.69}, "O2": {"Vzz_1e21_V_per_m2": -7.6, "asymmetry": 0.47, "Vzz_axis": "at right angles to c", "isotope": "17O", "quadrupole_coupling_size_MHz": 4.7, "highest_NQR_line_MHz": 1.36}, "O3": {"Vzz_1e21_V_per_m2": -10.3, "asymmetry": 0.68, "Vzz_axis": "at right angles to c", "isotope": "17O", "quadrupole_coupling_size_MHz": 6.39, "highest_NQR_line_MHz": 1.78}}}, "structure": {"cell": {"a": 4.611, "c": 9.27}, "sites": [["Sn", "2a", 0, 0, 0], ["Ge", "2a", 0, 0, 0.3343], ["Mo", "2a", 0, 0, 0.6681], ["O", "4c", 0.1869, 0.1869, 0.4921], ["O", "4c", 0.1931, 0.1931, 0.177], ["O", "4c", 0.2079, 0.2079, 0.832]], "relaxed_in": "r²SCAN", "starting_structure": "a calculated one from the Alexandria database"}, "ground_state": {"method": "r²SCAN", "program": "dft", "energy_above_hull_meV_per_atom": 84, "magnetic_order": "antiferromagnetic"}, "notes_on_the_results": {"notes": ["By Löwdin's projections, O1's p orbital along the axis of Vzz holds 1.84 electrons, and the two across it 1.60 each on average; O2's p orbital along the axis of Vzz holds 1.79 electrons, and the two across it 1.61 each on average; O3's p orbital along the axis of Vzz holds 1.85 electrons, and the two across it 1.60 each on average. These counts move charge from anions to cations, so they compare only between sites with like neighbours, and to about 0.03 electron. In our tests such counts followed large changes of a gradient, but not always those of about 10%.", "The gradients are those of the magnetic state, whose order, uneven filling of the orbitals or slight distortion can give a site a gradient or an asymmetry that the structure's symmetry forbids. Where it makes a site's atoms differ, the largest is given. Vzz runs from −9.63 to −7.34 at O1 and from −10.3 to −8.1 at O3. An NQR line leaves out the hyperfine field of that order, which would split it.", "The remaining notes are on the crystal's structure and ground state.", "In its magnetic order, a distortion strains the crystal by up to 0.6% and shifts atoms by up to 0.02 Å, which is averaged out in the structure that is given.", "Without a U, the gap in r²SCAN of a compound with moments on an open d shell can be several times too narrow."]}, "run_times": {"this_property": ["r²SCAN single point with electric field gradients (36 atoms, 96 k-points, spin-polarised): 61 s on 16 vCPUs (AMD EPYC).", "r²SCAN single point (36 atoms, 96 k-points, spin-polarised): 77 s on 16 vCPUs (AMD EPYC).", "Together these used 37 vCPU-minutes."]}}